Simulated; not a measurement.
{"formula": "BaS3", "space_group": "P-42_1m", "property": "orbital make-up of the electronic states", "method": {"name": "r²SCAN+rVV10, with Löwdin's projections of the states", "program": "our DFT code", "known_error": "In our tests on 61 crystals, our DFT code and VASP agreed within 0.05 eV on a centre and 1 point on a share nine times in ten, but another choice of orbitals often changes a share by 10 to 60% of itself, and typically moves a centre by 0.1 eV, or by 0.3 for an early metal's d and 0.7 for a metal's p."}, "notes": ["Our DFT code projects the states on free atoms' orbitals, made orthogonal by Löwdin's method, and our own script averages over energy, so counts and shares are approximate.", "A shell's centre is the mean energy of the middle 80% of its filled states, over all its element's atoms, and its marks are the means around their 10% and 90% points. Its count includes its share of the bonds, so a formally empty shell has one too.", "Energies are from the valence-band top, and states are counted down to −17 eV. A shell may have gaps between its marks, so its centre is a mean and needn't be a level. Weight in a distant band can pull a mark far out, and the centre too.", "The shares of the highest filled and the lowest empty state are means over any states that are degenerate with them. Those within 0.3 eV can differ, since a flatter band nearby can outweigh that state.", "The rest of the states lies in shells that aren't named, such as most elements' outer s, or in no orbital, as between the atoms. Most metals' empty p shells aren't projected on, so their neighbours' counts and shares take in part of that weight.", "The empty d shell of Ba is projected on for the shares, and not for the counts.", "The d shell of Ba is wide enough to take in part of the neighbours' states, so its weight in the filled states can be too high.", "These states are calculated without spin–orbit coupling, which would split Ba 5p.", "The remaining notes are on the crystal's structure and ground state.", "The gap in r²SCAN+rVV10 is typically 20 to 30% too narrow, by our tests."], "caution": "The crystal's structure or ground state is in some doubt; see the notes after the results.", "values": {"filled_shells": {"Ba 5p": {"electrons_per_atom": 6.0, "centre_eV": -12.4, "lower_mark_eV": -13.1, "upper_mark_eV": -11.7}, "S 3p": {"electrons_per_atom": 4.6, "centre_eV": -3.1, "lower_mark_eV": -7.8, "upper_mark_eV": -0.7}}, "shares_within_0.3_eV_of_the_valence_band_top_percent": {"S 3p": 89, "Ba 5d": 8, "the rest": 3}, "shares_within_0.3_eV_of_the_conduction_band_bottom_percent": {"S 3p": 53, "Ba 5d": 25, "the rest": 23}, "shares_of_the_highest_filled_state_percent": {"S 3p": 96, "the rest": 3}, "shares_of_the_lowest_empty_state_percent": {"S 3p": 42, "Ba 5d": 35, "the rest": 23}}, "structure": {"cell": {"a": 6.874, "c": 4.16}, "sites": [["Ba", "2a", 0, 0, 0], ["S", "2c", 0, 0.5, 0.207], ["S", "4e", 0.1798, 0.6798, 0.4774]], "relaxed_in": "r²SCAN+rVV10", "starting_structure": "a calculated one from the Materials Project"}, "ground_state": {"method": "r²SCAN+rVV10", "program": "our DFT code", "energy_above_hull_meV_per_atom": 0, "magnetic_order": "none"}, "notes_on_the_results": {"notes": ["The highest energy at which Ba 5p holds most of the states is −11.70 eV, and the next band begins 1.30 eV above that.", "The remaining notes are on the crystal's structure and ground state.", "Learned potentials relaxed some other structures of this formula and put them higher, and DFT didn't calculate them, so one may still be lower."]}, "run_times": {"this_property": ["Our DFT code, r²SCAN+rVV10 single point with density of states, 2 runs (8 atoms, 96 k-points, 832-point k-mesh for the density of states): 8 to 13 s each on 16 vCPUs (AMD EPYC).", "Of these, the runs added for the analysis of the shells used 3.5 vCPU-minutes.", "Of these, the runs added for the analysis of the band edges used 2.1 vCPU-minutes."]}}